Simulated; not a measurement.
{"formula": "TlCeP2S6", "space_group": "P2_1/c", "property": "electric field gradients and quadrupole couplings", "method": {"name": "r²SCAN", "program": "dft", "known_error": "In our tests on 74 crystals, none a known magnet or with a U, 83 quadrupole couplings lay typically 10% from the measured ones, but small ones can be far off, and in four salts with nearly degenerate d orbitals Fe's Mössbauer splittings were mostly 1.6 to 3 times too large."}, "notes": ["The gradients are for atoms at rest. Vzz is the tensor's principal value of largest size. A coupling is the size of eQVzz/h, for the isotope's tabulated quadrupole moment Q (Stone, IAEA, INDC(NDS)-0833, 2021). A site's number counts its element's sites in the structure's order.", "Spin–orbit coupling is left out, which can move the gradients at and beside Tl and Ce. In our tests it moved some heavy elements' by next to nothing, and Bi's in Bi₂Se₃ by over half.", "We haven't compared a gradient at Tl with measurement, so the known error doesn't cover it.", "The gradients are those of the magnetic state, whose order, uneven filling of the orbitals or slight distortion can give a site a gradient or an asymmetry that the structure's symmetry forbids. Where it makes a site's atoms differ, the largest is given. An NQR line leaves out the hyperfine field of that order, which would split it.", "The remaining notes are on the crystal's structure and ground state.", "r²SCAN leaves the 4f electron of trivalent Ce at the Fermi level, which can make an insulator a metal. A partly filled 4f shell has several states in r²SCAN, and a calculation can end in one that is up to 0.1 eV per atom above the lowest.", "r²SCAN can choose the wrong magnetic order, or give one to a crystal that really has none."], "caution": "The crystal's structure or ground state is in some doubt; see the notes after the results.", "structure": {"cell": {"a": 12.151, "b": 7.536, "c": 11.407, "beta": 109.36}, "sites": [["Tl", "4e", 0.1272, 0.0952, 0.373], ["Ce", "4e", 0.352, 0.6071, 0.5975], ["P", "4e", 0.2128, 0.621, 0.2703], ["P", "4e", 0.3302, 0.0988, 0.7563], ["S", "4e", 0.1193, 0.5252, 0.3711], ["S", "4e", 0.1337, 0.7064, 0.0953], ["S", "4e", 0.2279, 0.215, 0.1449], ["S", "4e", 0.3268, 0.6905, 0.865], ["S", "4e", 0.4104, 0.1846, 0.9329], ["S", "4e", 0.4467, 0.5202, 0.1872]], "relaxed_in": "r²SCAN", "starting_structure": "a calculated one from the Materials Project"}, "values": {"sites": {"Tl": {"Vzz_1e21_V_per_m2": 4.9, "asymmetry": 0.24}, "Ce": {"Vzz_1e21_V_per_m2": null}, "P1": {"Vzz_1e21_V_per_m2": 0.88, "asymmetry": 0.73}, "P2": {"Vzz_1e21_V_per_m2": -1.41, "asymmetry": 0.15}, "S1": {"Vzz_1e21_V_per_m2": 16.3, "asymmetry": 0.22, "Vzz_axis": "towards a neighbouring P", "isotope": "33S", "quadrupole_coupling_size_MHz": 27.4, "highest_NQR_line_MHz": 13.8}, "S2": {"Vzz_1e21_V_per_m2": 17.1, "asymmetry": 0.21, "Vzz_axis": "towards a neighbouring P", "isotope": "33S", "quadrupole_coupling_size_MHz": 28.6, "highest_NQR_line_MHz": 14.4}, "S3": {"Vzz_1e21_V_per_m2": 17.8, "asymmetry": 0.14, "Vzz_axis": "towards a neighbouring P", "isotope": "33S", "quadrupole_coupling_size_MHz": 29.9, "highest_NQR_line_MHz": 15.0}, "S4": {"Vzz_1e21_V_per_m2": 15.9, "asymmetry": 0.22, "Vzz_axis": "towards a neighbouring P", "isotope": "33S", "quadrupole_coupling_size_MHz": 26.7, "highest_NQR_line_MHz": 13.5}, "S5": {"Vzz_1e21_V_per_m2": 17.3, "asymmetry": 0.28, "Vzz_axis": "towards a neighbouring P", "isotope": "33S", "quadrupole_coupling_size_MHz": 29.0, "highest_NQR_line_MHz": 14.7}, "S6": {"Vzz_1e21_V_per_m2": 17.5, "asymmetry": 0.34, "Vzz_axis": "towards a neighbouring P", "isotope": "33S", "quadrupole_coupling_size_MHz": 29.4, "highest_NQR_line_MHz": 15.0}}}, "ground_state": {"method": "r²SCAN", "program": "dft", "energy_above_hull_meV_per_atom": 0, "magnetic_order": "ferromagnetic", "kind_of_order_is_decided_in_this_method": false}, "notes_on_the_results": {"notes": ["In 10²¹ V/m², Vzz comes out as +3.96 (asymmetry 0.13) at Ce. That isn't given as a value, since the f shell may be partly filled, and this calculation can't be relied on for which of its orbitals are filled.", "By Löwdin's projections, S3's p orbital along the axis of Vzz holds 1.18 electrons, and the two across it 1.69 each on average; S5's p orbital along the axis of Vzz holds 1.18 electrons, and the two across it 1.68 each on average; S6's p orbital along the axis of Vzz holds 1.19 electrons, and the two across it 1.69 each on average. These counts move charge from anions to cations, so they compare only between sites with like neighbours, and to about 0.03 electron. In our tests such counts followed large changes of a gradient, but not always those of about 10%.", "The remaining notes are on the crystal's structure and ground state.", "The magnetic order is undecided, since the lowest states are too close to rank with confidence.", "Beside the open 4f shell of trivalent Ce, the gap in r²SCAN usually opens at the 4f levels, and one of this size was typically a third of HSE06's in our tests."]}, "run_times": {"this_property": ["r²SCAN single point with electric field gradients (40 atoms, 50 k-points, spin-polarised): 3.0 min on 16 vCPUs (AMD EPYC).", "r²SCAN single point (40 atoms, 50 k-points, spin-polarised): 3.5 min on 16 vCPUs (AMD EPYC).", "Together these used 1.7 vCPU-hours."]}}